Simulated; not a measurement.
{"formula": "La2MnAlS6", "space_group": "P2_1/c", "property": "Bader charges", "method": {"name": "r²SCAN, with Bader's analysis of the density", "program": "our DFT code", "known_error": "In our tests on over 100 crystals, our DFT code's and VASP's mean charges of an element differed by 0.01 e in the median, and by about 0.3 e at most, in perchlorates, where our DFT code's match a calculation with all the electrons."}, "notes": ["Sites are numbered by element in the order of the structure's list, and are given only where an element's atoms differ by 0.05 e or more.", "A Bader charge is not an oxidation state: in a salt it's usually smaller, and in an alloy it also counts how the atoms share the space.", "Our own script averages the atoms' charges, and gives any maximum of the density on a bond between two like atoms of a non-metal or metalloid to those atoms.", "The remaining notes are on the crystal's structure and ground state.", "r²SCAN can choose the wrong magnetic order, or give one to a crystal that really has none."], "caution": "The crystal's structure or ground state is in some doubt; see the notes after the results.", "structure": {"cell": {"a": 6.356, "b": 7.217, "c": 11.149, "beta": 124.33}, "sites": [["La", "4e", 0.2878, 0.1052, 0.7508], ["Mn", "2a", 0, 0, 0], ["Al", "2d", 0.5, 0, 0.5], ["S", "4e", 0.1478, 0.009, 0.2477], ["S", "4e", 0.2437, 0.6711, 0.0461], ["S", "4e", 0.3554, 0.1803, 0.0462]], "relaxed_in": "r²SCAN", "starting_structure": "a calculated one from the Alexandria database"}, "values": {"mean_charges_e": {"La": 1.96, "Mn": 1.34, "Al": 2.34, "S": -1.26}, "charges_of_unlike_sites_e": {"S1": -1.25, "S2": -1.35, "S3": -1.2}, "mean_basin_volumes_Å3": {"La": 20.1, "Mn": 10.4, "Al": 4.9, "S": 25.9}}, "ground_state": {"method": "r²SCAN", "program": "our DFT code", "energy_above_hull_meV_per_atom": 52, "magnetic_order": "antiferromagnetic"}, "notes_on_the_results": {"notes": ["The remaining notes are on the crystal's structure and ground state.", "Without a U, the gap in r²SCAN of a compound with moments on an open d shell can be several times too narrow."]}, "run_times": {"this_property": ["Our DFT code, r²SCAN single point with Bader charges (40 atoms, 48 k-points, spin-polarised): 1.8 min on 16 vCPUs (AMD EPYC)."]}}